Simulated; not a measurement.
{"material": "amorphous SiO₂/largely crystalline HfO₂ with an oxide layer of 50% In and 50% Mo", "family": "dipole layers between amorphous silica and largely crystalline hafnia", "design": {"dopant": "Mo", "codopant": "In", "share": 50}, "added_cations_1e14_per_cm2": {"In": 3.63, "Mo": 3.63}, "method": "Learned potentials made this structure. NEP89 quenched the two films, and PET-MAD relaxed them, and then, with every mass set to 25 u, melted the middle of the stack at 5000 K, held it at 3200 K for 4.5 ps, cooled it to 1400 K in 9 ps and then to 100 K, and relaxed it. r²SCAN at 500 eV (PAW, Γ point, dipole correction) then relaxed it for up to 12 steps, towards 0.12 eV/Å. Atoms tagged 0 stayed where the potentials put them, and those tagged 2 moved as one body. The undoped stacks' and crystalline oxides' values were calculated beforehand in the DFT code, with the same PAW files. A threshold shift is the vacuum step of a blank, which is the same stack with a layer of HfO₂, less this stack's.", "check_against_measurements": "This method missed its check: for six elements, differences between mean shifts were 0.32 V off, where 0.25 was allowed and predicting no change gives 0.44. That supports a large change's direction, and not its size. The other quantities are unchecked. No measured shift was compared for In. No measured shift was compared for Mo.", "limits": "There is no silicon channel, gate metal or fixed charge, and the layer was put at the interface by hand. The potentials have no explicit long-range electrostatics. PET-MAD's energies favour large dipoles more than r²SCAN's do, so it probably exaggerates differences between layers. The slab's free faces can set its gap. The melt's height is fixed by an assumed volume for each oxide, which the added thickness mostly repeats.", "note": "This is one small glass. Its step scatters from glass to glass by 0.6 to 1.2 V, depending on the layer, so only the mean of many is a prediction. A state's shares are as the DFT code divides it among the atoms, and another division would give other shares.", "zero_of_the_shifts": "The blank only adds HfO₂ to HfO₂, which should shift nothing, yet its vacuum step lies 0.26 ± 0.05 V from that of the stack with no layer, for an unknown cause. So the zero of these shifts is unsure by about that much, and those from the blank were mostly more negative than the measured ones. This layer's mean shift is negative from the blank and positive from the stack with no layer, so the calculation doesn't show which way it moves a threshold.", "threshold_shift_of_all_cells_V": {"mean": -0.236, "standard_error": 0.079, "cells": 126, "mean_from_the_stack_with_no_layer": 0.022}, "r2SCAN": {"vacuum_step_hafnia_less_silica_eV": -1.029, "slab_gap_eV": 2.16, "highest_filled_state_shares": {"Si": 0.0, "O": 0.96, "Hf": 0.04, "Mo": 0.0, "In": 0.0}, "lowest_empty_state_shares": {"Si": 0.0, "O": 0.35, "Hf": 0.02, "Mo": 0.61, "In": 0.02}, "threshold_shift_V": -0.499, "largest_force_left_eV_per_angstrom": 0.661, "dopants": {"In": {"effective_coordination_number": 4.6, "oxygen_bond_angstrom": 2.108, "share_of_its_oxygens_on_Si": 0.22, "share_of_its_oxygens_on_Hf": 0.78}, "Mo": {"effective_coordination_number": 4.09, "oxygen_bond_angstrom": 1.805, "share_of_its_oxygens_on_Si": 0.16, "share_of_its_oxygens_on_Hf": 0.79}}, "Si_O_Si_bridges": 43, "oxygens_on_one_Si": 10, "O_O_bonds": 0}, "structure_from_the_learned_potentials": {"cell_angstrom": [10.5, 10.5, 30.0], "elements": "Si O O O O O O O O O Si O Si O O Si Si Si O O O O Si O O O O O Si O O Si O O O Si Si O O O O O O O O Si O Si O O Si Si Si O Si Si Si Si O O Si O O Si O O O Si O O Si O O O Hf Hf Hf O O Hf Hf O O O O Hf O O O Hf O O Hf O O O Hf O O Hf Hf Hf O Hf O O O O Hf O Hf O O O Hf Hf O O O O Hf O Hf O Hf O O O O Hf O O O O O O O Hf O O O O Hf Hf Mo In O O In O O In O O Mo O O O O O Mo Mo O O O O O In O O", "tags": "10111111100010110000100100100100111111000100100010111111100011001100011121121111111122221112121212122121122122222111212221212212122211211121122211111111111111111111111111", "positions_angstrom": [[6.262, 3.757, 11.989], [1.604, 3.578, 8.661], [8.971, 1.77, 9.43], [10.103, 3.752, 10.567], [6.342, 5.374, 11.782], [8.045, 9.821, 10.015], [7.327, 0.059, 12.506], [3.627, 6.532, 10.632], [5.49, 10.341, 10.722], [5.848, 6.997, 9.024], [1.526, 3.075, 7.128], [8.261, 9.441, 5.397], [8.761, 0.579, 13.059], [1.726, 1.472, 7.063], [7.915, 6.79, 13.14], [7.679, 7.055, 14.759], [8.939, 3.014, 6.043], [4.393, 4.19, 7.07], [9.164, 0.213, 7.52], [5.529, 4.785, 6.012], [3.734, 1.606, 9.941], [5.599, 0.946, 6.226], [9.341, 0.075, 5.903], [9.848, 9.924, 13.112], [7.541, 5.536, 7.582], [2.897, 3.779, 6.465], [4.776, 3.301, 11.577], [0.413, 10.182, 5.641], [8.28, 0.438, 8.841], [9.128, 7.196, 15.445], [4.138, 5.215, 8.303], [7.196, 8.347, 6.029], [1.173, 5.672, 10.069], [6.563, 8.166, 11.53], [0.682, 0.252, 10.119], [8.952, 2.649, 10.755], [1.527, 9.536, 9.512], [6.484, 3.066, 13.464], [1.435, 9.415, 7.881], [3.192, 10.084, 5.992], [8.231, 4.339, 5.34], [9.371, 1.688, 11.994], [5.116, 2.912, 7.766], [6.744, 0.899, 8.556], [8.033, 6.642, 10.073], [7.1, 5.345, 6.022], [7.702, 2.66, 7.067], [7.386, 6.855, 8.525], [3.016, 9.65, 10.195], [7.171, 6.848, 5.342], [1.122, 4.078, 10.11], [4.298, 6.576, 9.115], [3.436, 2.44, 11.314], [7.469, 3.217, 11.042], [4.246, 0.081, 9.746], [7.273, 6.709, 11.608], [6.884, 9.702, 11.185], [1.708, 10.411, 6.624], [7.702, 8.119, 7.559], [9.097, 1.572, 5.252], [5.834, 2.278, 14.743], [8.934, 2.836, 21.037], [4.488, 10.1, 8.222], [6.295, 1.896, 7.364], [1.088, 8.137, 10.227], [2.956, 1.415, 12.492], [5.653, 8.899, 6.047], [4.717, 10.113, 6.612], [10.487, 3.394, 6.554], [2.171, 3.436, 11.149], [2.138, 6.935, 9.968], [6.797, 8.337, 15.265], [4.772, 6.032, 24.748], [0.801, 5.937, 20.937], [5.274, 9.451, 15.981], [6.211, 9.535, 23.222], [7.368, 1.365, 17.144], [9.864, 4.137, 14.532], [8.681, 10.432, 17.287], [8.406, 0.901, 20.625], [3.83, 3.659, 20.969], [2.117, 9.854, 13.608], [5.766, 2.913, 21.079], [6.817, 6.002, 20.954], [2.33, 6.034, 24.697], [0.96, 2.534, 23.216], [10.023, 9.533, 24.748], [5.096, 0.784, 22.93], [2.529, 5.688, 18.079], [2.156, 9.244, 17.453], [0.301, 8.372, 18.196], [10.345, 7.784, 22.934], [2.616, 1.26, 14.652], [5.097, 7.783, 22.935], [1.986, 0.476, 18.508], [10.346, 4.284, 22.932], [0.572, 7.831, 20.119], [2.33, 2.534, 24.69], [8.973, 5.003, 19.635], [8.876, 4.282, 24.325], [6.214, 2.533, 23.226], [7.383, 4.037, 20.286], [10.023, 6.033, 24.748], [3.896, 6.878, 19.031], [3.384, 10.366, 15.875], [5.096, 4.282, 22.934], [2.372, 0.781, 22.734], [4.23, 2.368, 14.667], [0.961, 6.034, 23.222], [2.33, 9.537, 24.695], [3.624, 4.281, 24.322], [7.581, 2.536, 24.704], [7.624, 4.279, 22.741], [5.909, 0.074, 17.648], [0.024, 4.103, 20.356], [2.423, 3.818, 17.661], [7.624, 0.789, 22.741], [9.075, 8.073, 20.537], [7.623, 7.783, 22.74], [4.771, 9.533, 24.746], [3.624, 0.782, 24.32], [10.149, 0.694, 19.838], [6.21, 6.032, 23.224], [1.521, 2.63, 16.028], [3.625, 7.782, 24.323], [7.581, 9.537, 24.695], [1.029, 9.493, 21.151], [2.374, 4.285, 22.736], [7.035, 9.736, 20.646], [8.875, 7.783, 24.324], [10.024, 2.532, 24.745], [10.345, 0.783, 22.93], [0.771, 1.789, 13.82], [1.464, 2.624, 21.121], [4.772, 2.531, 24.748], [5.356, 7.996, 20.059], [9.318, 2.483, 16.748], [1.921, 0.699, 20.519], [7.581, 6.034, 24.697], [6.587, 4.275, 18.352], [3.444, 3.086, 19.144], [2.373, 7.783, 22.74], [0.961, 9.534, 23.22], [8.876, 0.783, 24.325], [5.892, 4.914, 16.822], [0.945, 0.346, 12.114], [6.853, 5.706, 15.432], [2.091, 7.009, 13.153], [0.061, 1.159, 17.846], [4.281, 4.256, 16.526], [4.286, 8.138, 14.578], [5.155, 9.986, 19.451], [8.733, 1.46, 14.467], [2.948, 7.356, 8.552], [7.328, 7.684, 20.247], [0.692, 10.347, 16.285], [4.055, 5.466, 20.471], [7.513, 7.473, 18.591], [6.189, 0.721, 15.191], [5.3, 6.392, 17.568], [10.181, 2.598, 15.086], [2.538, 8.196, 14.258], [7.506, 1.849, 19.12], [0.693, 3.372, 18.623], [2.468, 8.206, 19.387], [1.73, 7.907, 15.841], [4.154, 8.666, 17.607], [9.689, 8.83, 16.425], [6.524, 2.997, 16.061], [3.838, 0.52, 20.504]]}, "structure_after_r2SCAN": {"cell_angstrom": [10.5, 10.5, 30.0], "elements": "Si O O O O O O O O O Si O Si O O Si Si Si O O O O Si O O O O O Si O O Si O O O Si Si O O O O O O O O Si O Si O O Si Si Si O Si Si Si Si O O Si O O Si O O O Si O O Si O O O Hf Hf Hf O O Hf Hf O O O O Hf O O O Hf O O Hf O O O Hf O O Hf Hf Hf O Hf O O O O Hf O Hf O O O Hf Hf O O O O Hf O Hf O Hf O O O O Hf O O O O O O O Hf O O O O Hf Hf Mo In O O In O O In O O Mo O O O O O Mo Mo O O O O O In O O", "tags": "10111111100010110000100100100100111111000100100010111111100011001100011121121111111122221112121212122121122122222111212221212212122211211121122211111111111111111111111111", "positions_angstrom": [[6.437, 3.947, 11.931], [1.604, 3.578, 8.661], [8.974, 1.788, 9.402], [10.279, 3.645, 10.662], [6.715, 5.537, 11.875], [8.107, 9.821, 10.005], [7.436, 0.042, 12.504], [3.708, 6.516, 10.651], [5.542, 10.246, 10.733], [5.848, 6.997, 9.024], [1.526, 3.075, 7.128], [8.261, 9.441, 5.397], [8.84, 0.582, 13.123], [1.726, 1.472, 7.063], [8.71, 6.972, 12.722], [8.619, 7.307, 14.329], [8.939, 3.014, 6.043], [4.393, 4.19, 7.07], [9.164, 0.213, 7.52], [5.529, 4.785, 6.012], [3.95, 1.657, 9.95], [5.599, 0.946, 6.226], [9.341, 0.075, 5.903], [9.91, 9.888, 13.343], [7.541, 5.536, 7.582], [2.897, 3.779, 6.465], [5.028, 3.716, 11.162], [0.413, 10.182, 5.641], [8.28, 0.438, 8.841], [10.074, 7.472, 14.964], [4.138, 5.215, 8.303], [7.196, 8.347, 6.029], [1.256, 5.642, 10.17], [6.754, 8.15, 11.544], [0.656, 0.189, 10.094], [9.086, 2.588, 10.769], [1.572, 9.518, 9.493], [6.335, 3.316, 13.413], [1.435, 9.415, 7.881], [3.192, 10.084, 5.992], [8.231, 4.339, 5.34], [9.477, 1.49, 11.908], [5.116, 2.912, 7.766], [6.744, 0.899, 8.556], [8.201, 6.697, 9.941], [7.1, 5.345, 6.022], [7.702, 2.66, 7.067], [7.386, 6.855, 8.525], [3.036, 9.744, 10.188], [7.171, 6.848, 5.342], [1.256, 4.039, 10.154], [4.313, 6.562, 9.121], [3.799, 2.636, 11.245], [7.676, 3.244, 11.159], [4.326, 0.102, 9.751], [7.646, 6.804, 11.51], [6.969, 9.69, 11.191], [1.708, 10.411, 6.624], [7.702, 8.119, 7.559], [9.097, 1.572, 5.252], [6.038, 2.546, 14.804], [10.011, 3.292, 20.221], [4.488, 10.1, 8.222], [6.295, 1.896, 7.364], [1.176, 8.144, 10.308], [3.783, 1.804, 12.629], [5.653, 8.899, 6.047], [4.717, 10.113, 6.612], [10.487, 3.394, 6.554], [2.365, 3.406, 11.128], [2.2, 6.916, 10.049], [7.621, 8.515, 14.77], [5.958, 6.514, 24.121], [1.894, 6.411, 20.326], [6.011, 9.544, 15.42], [7.397, 10.017, 22.594], [8.2, 1.449, 16.52], [10.223, 4.239, 13.771], [9.732, 10.74, 16.778], [9.467, 1.291, 20.037], [5.006, 3.89, 20.212], [2.534, 9.931, 13.129], [6.989, 3.338, 20.451], [7.896, 6.552, 20.407], [3.516, 6.516, 24.07], [2.147, 3.016, 22.589], [11.209, 10.016, 24.121], [6.282, 1.267, 22.303], [3.617, 5.981, 17.462], [3.06, 9.505, 16.973], [1.211, 8.778, 17.69], [11.531, 8.266, 22.306], [3.012, 1.339, 14.397], [6.283, 8.265, 22.308], [2.994, 0.827, 17.881], [11.532, 4.767, 22.305], [1.495, 8.306, 19.617], [3.516, 3.017, 24.062], [10.12, 5.61, 19.092], [10.063, 4.765, 23.698], [7.4, 3.016, 22.599], [8.51, 4.653, 19.75], [11.209, 6.516, 24.121], [4.876, 7.207, 18.466], [4.104, 10.348, 15.204], [6.282, 4.765, 22.307], [3.558, 1.264, 22.107], [4.478, 2.581, 15.278], [2.148, 6.517, 22.595], [3.517, 10.02, 24.068], [4.81, 4.764, 23.695], [8.768, 3.019, 24.077], [8.81, 4.762, 22.114], [6.868, 0.023, 17.073], [1.151, 4.567, 19.647], [3.523, 4.138, 16.86], [8.81, 1.271, 22.114], [10.047, 8.951, 19.958], [8.809, 8.266, 22.113], [5.958, 10.015, 24.118], [4.81, 1.264, 23.693], [11.256, 1.18, 19.279], [7.397, 6.515, 22.597], [1.973, 3.039, 15.356], [4.812, 8.264, 23.696], [8.767, 10.019, 24.068], [2.174, 9.964, 20.54], [3.56, 4.768, 22.108], [7.924, 10.189, 20.322], [10.062, 8.265, 23.697], [11.211, 3.015, 24.118], [11.531, 1.265, 22.303], [1.126, 1.746, 13.406], [2.619, 3.125, 20.463], [5.958, 3.013, 24.121], [6.402, 8.504, 19.376], [9.997, 2.872, 16.296], [2.942, 1.187, 19.871], [8.768, 6.517, 24.07], [7.763, 4.6, 17.871], [4.602, 3.524, 18.331], [3.56, 8.266, 22.112], [2.147, 10.016, 22.593], [10.063, 1.266, 23.697], [6.935, 5.23, 16.358], [0.899, 0.092, 12.069], [7.976, 5.891, 15.017], [2.654, 7.042, 12.949], [0.984, 1.605, 17.286], [5.304, 4.89, 15.788], [4.983, 8.21, 14.018], [6.264, 10.588, 19.032], [9.018, 1.602, 14.4], [2.949, 7.352, 8.604], [8.342, 8.25, 19.703], [1.628, 10.766, 15.716], [5.232, 5.731, 19.804], [8.651, 7.912, 18.091], [6.55, 0.996, 14.847], [6.451, 6.693, 17.189], [10.719, 2.865, 14.596], [3.217, 8.354, 13.838], [8.36, 1.777, 18.519], [1.781, 3.718, 17.935], [3.412, 8.519, 18.862], [2.417, 8.159, 15.435], [4.957, 8.736, 16.936], [10.612, 9.148, 15.871], [7.085, 3.163, 15.911], [4.912, 1.315, 19.812]]}, "run_times": ["melt and quench of 2 cells with the learned potential PET-MAD, 64 runs (170 atoms): 1,964 to 9,350 s each on 4 vCPUs (AMD EPYC, Intel Xeon).", "r²SCAN relaxation, 128 runs (170 atoms): 116 to 1,309 s each on 16 vCPUs (AMD EPYC, Intel Xeon).", "HSE06 single point, 4 runs (170 atoms): 805 to 995 s each on 16 vCPUs (Intel Xeon)."]}